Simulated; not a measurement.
{"formula": "Zr2Pt2GaBi", "space_group": "I-42d", "property": "surface energy and band edges", "of": {"face": "(1 1 2)", "terminations": ["Zr, with Zr at 0.08 Å and Pt at 0.90 Å beneath it as cut", "GaBi, with Pt at 0.86 Å beneath it as cut"]}, "method": {"name": "r²SCAN on a slab, with HSE06 for the band edges that are marked so", "program": "dft", "known_error": "In our tests on ten faces, ionisation energies were on average 0.4 eV off in HSE06 and 0.8 in r²SCAN, and up to 1.1 and 1.7 too low (MgO), and seven faces' affinities 0.3 and 0.4 eV off on average, and up to 0.9 and 1.2; the surface energy is untested."}, "notes": ["The band edges given are the crystal's own.", "The surface stress is rough: in our test on one face of a metal, it went from 0.8 to 1.9 N/m with the mesh and the thickness.", "The cut breaks 8.6 Zr–Bi (3.18 to 3.24 Å), 8.6 Zr–Ga (3.09 to 3.18 Å), 5.7 Zr–Pt (2.65 to 2.85 Å), 2.9 Pt–Bi (2.81 Å) and 2.9 Pt–Ga (2.69 Å) bonds per nm², for the two new faces together.", "The slab's two sides differ, so its energy and stress are their means, and any pair of numbers is in the order of the terminations.", "The slab is bare and stoichiometric. A learned potential (PET-OMat) chose its cut and starting positions, from which r²SCAN relaxed it, with its middle held. A reconstruction may have been missed.", "The remaining notes are on the crystal's structure and ground state.", "In an intermetallic compound, boride, carbide or silicide of a transition metal, the gap in r²SCAN can be too wide as well as too narrow.", "With spin–orbit coupling a gap in r²SCAN is usually too narrow, so it needn't be nearer the real one than the gap without."], "caution": "Some of these results are doubtful; see the notes after them.", "structure": {"cell": {"a": 6.359, "c": 12.672}, "sites": [["Zr", "8c", 0, 0, 0.2442], ["Pt", "8d", 0.2343, 0.25, 0.125], ["Ga", "4a", 0, 0, 0], ["Bi", "4b", 0, 0, 0.5]], "relaxed_in": "r²SCAN", "starting_structure": "a calculated one from the Open Quantum Materials Database", "slab": {"atoms": 60, "thickness_A": 18.3, "surface_cell": {"a": 7.77, "b": 8.99, "gamma": 90.0}}}, "values": {"mean_surface_energy_J_per_m2": 1.51, "ionisation_energy_eV": [3.52, 5.08], "electron_affinity_eV": [2.43, 3.99], "ionisation_energy_hse06_eV": [3.7, 5.17], "electron_affinity_hse06_eV": [2.44, 3.92], "work_function_eV": [3.25, 4.81], "mean_tensile_surface_stress_averaged_over_directions_N_per_m": 0.9, "outer_atoms_move_out_from_slab_middle_A": [{"Zr": -0.17}, {"Bi": 0.1, "Ga": -0.5}]}, "ground_state": {"method": "r²SCAN", "program": "dft", "energy_above_hull_meV_per_atom": 0, "magnetic_order": "none"}, "notes_on_the_results": {"notes": ["The slab has no gap, because its faces have states of their own or charge passes between them. Moments or a larger reconstruction could open a gap and lower the energy.", "HSE06 was run on a mesh that is coarse for a slab with no gap, so its band edges are less sure.", "The values leave out spin–orbit coupling, which takes the crystal's gap from 1.08 to 0.94 eV, and can move both band edges."]}, "run_times": {"this_property": ["The learned potential PET-OMat, first guess at the structure, which DFT may not use (12 atoms): 7 s on 4 vCPUs (Intel Xeon).", "The learned potential PET-OMat, screening and relaxations of candidate slabs, 3 runs (at most 128 atoms): from 49 s (1 face) to 5.5 min (12 faces) on 16 vCPUs (AMD EPYC), summing to 7.3 min.", "r²SCAN single point, 19 runs: from 26 s (48 atoms, 6 k-points, cell with vacuum) to 4.1 min (36 atoms, 81 k-points, cell with vacuum) on 16 vCPUs, summing to 26 min.", "r²SCAN single point, 9 runs: from 17 s (12 atoms, 4×4×4 k-mesh) to 1.9 min (24 atoms, 60 k-points) on 4 vCPUs (Intel Xeon), summing to 7.9 min.", "r²SCAN relaxation in a fixed cell, 12 runs (cell with vacuum): from 24 s (24 atoms, 9 k-points, 5 steps) to 6.1 min (60 atoms, 25 k-points, 4 steps) on 16 vCPUs, summing to 17 min.", "HSE06 single point with band energies (12 atoms, 75 k-points, bands at 1 k-point): 47 s on 16 vCPUs (Intel Xeon).", "r²SCAN single point with band energies, 2 runs (12 atoms, bands at 1 k-point): 13 s (32 k-points) and 17 s (75 k-points) on 4 vCPUs (Intel Xeon).", "r²SCAN single point with band energies, 3 runs (cell with vacuum): from 1.7 min (36 atoms, 25 k-points, bands at 16 k-points) to 2.9 min (72 atoms, 10 k-points, bands at 14 k-points) on 16 vCPUs (Intel Xeon), summing to 6.5 min.", "HSE06 single point, 5 runs (cell with vacuum): from 92 s (24 atoms, 9 k-points) to 9.9 min (48 atoms, 6 k-points) on 16 vCPUs (Intel Xeon), summing to 20 min.", "Together these used 21 vCPU-hours.", "These runs were for 5 cuts of its faces together."]}}